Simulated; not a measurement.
{"conductor": "Cu (fcc)", "grain_boundary": "asymmetric 46.8° boundary (1 -12 8)/(14 -3 2) (Σ19)", "series": ["Asymmetric high-angle grain boundaries in Cu (fcc)", "The asymmetric 46.8° boundary (1 -12 8)/(14 -3 2) (Σ19) in cubic conductors"], "method_of_the_energies": "Plane-wave PAW DFT in our DFT code, at 0 K, without vibrations or spin–orbit coupling. The periodic cell has 247 atoms, and two boundaries about 15 Å apart, which an inversion makes alike. r²SCAN relaxed its atoms (to 0.015 eV/Å, on a coarser mesh, and without the program's test for saddles) and its third vector. The energies are single points on a mesh of 100 k-points in the whole zone, in 2 layers along the normal, with a Gaussian smearing of 0.15 eV extrapolated to none, and with the search for lower electronic states on. Those in PBEsol and RPBE are on r²SCAN's structures, scaled evenly to each method's own bulk volume. The plane waves fade out smoothly around 450 eV in r²SCAN, 450 eV in PBEsol and 450 eV in RPBE. The boundary's energy is the excess over the perfect crystal, on the same k-points in the plane, so that much of their error cancels.", "method_of_the_resistance": "Landauer transmission at zero bias between two semi-infinite perfect crystals, from plane-wave PAW DFT in our DFT code, in r²SCAN, PBEsol and LAK (the meta-GGA of Lebeda, Aschebrock and Kümmel), all on one structure. The junction's potential comes from a slab of 366 atoms, with about 15 Å or more of each crystal, k-points that span 38 Å or more, a Gaussian smearing of 0.1 eV and no search for lower electronic states. Each crystal's potential comes from a bulk run of its own. The plane waves fade out smoothly around 450 eV in r²SCAN, 360 eV in PBEsol and 570 eV in LAK. The conductance per area, G, is averaged over the electrons' energies at 300 K, with the atoms at rest, and is summed over 58 inequivalent k-points in r²SCAN, on a fixed mesh of 14×8. With G₁ and G₂ the perfect crystals' ballistic conductances, the specific resistance is 1/G − (1/G₁ + 1/G₂)/2, a formula that takes the arriving electrons' directions to be randomised. 1 fΩ m² is 10⁻¹⁵ Ω m². The junction is one boundary of the periodic cell, cut midway to the next on each side, and not relaxed again. The program's second, refined self-consistent run was left out.", "structure_found_by": "Learned potentials only proposed the structures. 2 independent searches, and one more from their best, made 1,696 trials on the learned NEP89 and PET-MAD-XS, many with annealing, that varied the grains' slide and the boundary's number of atoms. The learned PET-MAD ranked the best. r²SCAN relaxed 5 candidates, and this is the lowest that ended soundly, as the relaxation's mesh ranked them. No larger repeat was tried, and the search kept the boundary to a layer about 10 Å thick.", "tests": "These tests began from our usual meshes, which have a single layer of k-points along the normal. We tested one randomly drawn high-angle boundary in each of nine conductors, in r²SCAN. Grains about 1.7 times as thick changed the energy by at most 3%. Outside MoSi2, they changed the resistance by 4% in Cu and by under 2% in the rest. In six, 18 Å of each crystal in place of 11, and a finer sum over k-points, each changed the resistance by under 1%. MoSi2's changed by 7% with a longer slab and by 2% with a finer sum. Searches twice as long, from other seeds, changed the energy by at most 1.9% for eight boundaries in elemental metals and eight in compounds, but two of their resistances by 5 and 9%. For one boundary each in CoAl, RhAl, IrAl, NiSi and NiSi2, 22 Å of each crystal in place of 15 changed the resistance by at most 0.4%, though a crystal's potential had strayed by up to 0.5 eV. On 15 ordered grain boundaries in 11 conductors, 25 Å of each crystal in the slab changed the resistance by at most 0.5%. As a second code, SIESTA with TBtrans repeated 21 of our smaller general boundaries and faults in PBEsol, on the same structures and by the same formula. Of those, 9 had guests, and all were drawn at random. Our DFT code's whole resistance differed from SIESTA's by a median 0.9%, and by at most 19%.", "lab_check": "This method missed its lab check. As a share of what measured polycrystals show for each boundary crossed, which is itself uncertain by up to twofold, the median resistance of three to five clean general boundaries was about 110% in Al, 30% in Cu and 30% in Ni. Against less certain measurements it was about 110% in Ag, 50% in Au and 90% in Mo. In Zn the search gave too few boundaries to compare. Earlier studies by this method missed too, as real boundaries in bulk metals resisted more than the calculated ones. These energies haven't been compared with measurements.", "geometry": {"chosen": "At random, from the boundaries with unlike planes on the two sides that fit a small periodic cell, are turned by over 15° and lie over 10° from a symmetric one, leaving out those near Σ3 to Σ11. It stands for a general boundary, but isn't a draw from a real film's.", "lower grain": {"plane": "(1 -12 8)", "along_x": "[4 1 1]"}, "upper grain": {"plane": "(14 -3 2)", "along_x": "[1 4 -1]"}, "disorientation_deg": 46.8, "that_smallest_equivalent_rotation's_axis_from_the_boundary's_normal_deg": 41, "sigma": 19, "largest_strain_of_either_grain_in_the_plane_percent": 0.0, "r²SCAN_lattice_constants_A": [3.576, 3.576, 3.576]}, "energy_J_m2": {"r²SCAN": 0.75, "PBEsol": 0.78, "RPBE": 0.61}, "resistance": {"r²SCAN": {"specific_resistance_fOhm_m2": 0.124, "conductance_per_fOhm_m2": 1.002, "perfect_crystal's_ballistic_conductance_per_fOhm_m2": {"lower grain": 1.16, "upper grain": 1.13}, "percent_of_channels_reflected": {"lower grain": 13.8, "upper grain": 11.1}, "percent_that_must_reflect_for_want_of_a_channel_at_the_same_wavevector_of_this_cell": {"lower grain": 5.0, "upper grain": 2.0}, "change_in_the_resistance_on_every_other_k_point_percent": -4.1}, "PBEsol": {"specific_resistance_fOhm_m2": 0.124, "conductance_per_fOhm_m2": 1.005, "perfect_crystal's_ballistic_conductance_per_fOhm_m2": {"lower grain": 1.16, "upper grain": 1.13}, "percent_of_channels_reflected": {"lower grain": 13.7, "upper grain": 11.2}, "percent_that_must_reflect_for_want_of_a_channel_at_the_same_wavevector_of_this_cell": {"lower grain": 5.0, "upper grain": 2.0}, "change_in_the_resistance_on_every_other_k_point_percent": -3.4}, "LAK": {"specific_resistance_fOhm_m2": 0.128, "conductance_per_fOhm_m2": 0.9974, "perfect_crystal's_ballistic_conductance_per_fOhm_m2": {"lower grain": 1.16, "upper grain": 1.13}, "percent_of_channels_reflected": {"lower grain": 14.1, "upper grain": 11.4}, "percent_that_must_reflect_for_want_of_a_channel_at_the_same_wavevector_of_this_cell": {"lower grain": 5.0, "upper grain": 2.0}, "change_in_the_resistance_on_every_other_k_point_percent": -4.4}}, "its_range_across_methods_as_percent_of_their_mean": 2.9, "resistivity_that_one_such_boundary_across_a_line_every_10_nm_would_add_uOhm_cm": {"r²SCAN": 1.24, "PBEsol": 1.24, "LAK": 1.28}, "resistance_over_that_of_a_wall_that_scatters_every_electron_at_random": {"r²SCAN": 0.14, "PBEsol": 0.14, "LAK": 0.15}, "the_boundary": {"about": "In r²SCAN, against the perfect crystal with as many atoms. An atom is disturbed if its dozen or so nearest neighbours lie, as a root mean square, over 0.25 Å from their places on either side.", "repeat's_area_A2": 92.4, "excess_volume_A3_per_A2": 0.18, "disturbed_atoms_per_nm2": 36.8, "thickness_of_their_layer_A": 5.2, "change_in_pairs_within_3.05_A_per_nm2": {"Cu–Cu": -11.9}, "shortest_distances_A": {"Cu–Cu": {"here": 2.31, "in_the_bulk": 2.53}}, "roomiest_hole's_distance_to_its_atoms_A": {"here": 1.94, "in_the_bulk": 1.79}}, "structure": {"repeat_in_the_plane_A": [[7.5851, 0.0, 0.0], [-3.3712, 12.1841, 0.0]], "lower_crystal": {"fills_the_heights_below_A": 0.0, "vectors_A": [[-7.5851, 0.0, 0.0], [3.3712, -12.1841, 0.0], [-3.7926, 5.5091, 0.1237]], "atoms_A": [["Cu", 0.211, 3.338, -0.062]]}, "atoms_between_A": [["Cu", 4.005, 8.851, 0.088], ["Cu", 3.582, 2.167, 0.163], ["Cu", -0.211, 7.685, 0.318], ["Cu", 6.952, 1.003, 0.42], ["Cu", 3.162, 6.513, 0.563], ["Cu", -0.632, 12.024, 0.68], ["Cu", -1.056, 5.349, 0.794], ["Cu", 2.741, 10.862, 0.954], ["Cu", 2.318, 4.177, 1.033], ["Cu", -1.476, 9.703, 1.199], ["Cu", 5.687, 3.009, 1.278], ["Cu", 1.902, 8.526, 1.443], ["Cu", 1.473, 1.847, 1.514], ["Cu", 5.265, 7.367, 1.674], ["Cu", 4.849, 0.678, 1.795], ["Cu", 1.055, 6.192, 1.91], ["Cu", -2.743, 11.711, 2.057], ["Cu", 4.428, 5.021, 2.16], ["Cu", 0.637, 10.539, 2.315], ["Cu", 0.202, 3.86, 2.373], ["Cu", 4.004, 9.379, 2.564], ["Cu", 3.587, 2.684, 2.64], ["Cu", -0.212, 8.217, 2.783], ["Cu", 6.948, 1.522, 2.897], ["Cu", 3.173, 7.03, 3.042], ["Cu", 2.736, 0.363, 3.144], ["Cu", -1.065, 5.885, 3.26], ["Cu", 2.747, 11.379, 3.446], ["Cu", 2.327, 4.695, 3.503], ["Cu", -1.484, 10.239, 3.677], ["Cu", 5.683, 3.526, 3.758], ["Cu", 1.911, 9.05, 3.921], ["Cu", 1.464, 2.366, 3.958], ["Cu", 5.266, 7.901, 4.148], ["Cu", 4.849, 1.188, 4.272], ["Cu", 1.055, 6.723, 4.358], ["Cu", 0.625, 0.041, 4.56], ["Cu", 4.451, 5.545, 4.658], ["Cu", 0.631, 11.067, 4.789], ["Cu", 0.186, 4.397, 4.805], ["Cu", 4.01, 9.902, 5.074], ["Cu", 3.587, 3.197, 5.115], ["Cu", -0.22, 8.754, 5.228], ["Cu", 6.944, 2.019, 5.368], ["Cu", 3.196, 7.559, 5.517], ["Cu", 2.7, 0.868, 5.589], ["Cu", -1.062, 6.459, 5.749], ["Cu", 2.341, 5.242, 5.938], ["Cu", 2.773, 11.878, 5.957], ["Cu", -1.522, 10.725, 6.203], ["Cu", 5.702, 4.057, 6.254], ["Cu", 1.421, 2.915, 6.352], ["Cu", 1.916, 9.585, 6.387], ["Cu", 5.222, 8.395, 6.652], ["Cu", 4.841, 1.699, 6.728], ["Cu", 1.105, 7.278, 6.772], ["Cu", 0.663, 0.498, 7.181], ["Cu", 4.518, 6.103, 7.183], ["Cu", 0.178, 4.988, 7.189], ["Cu", 0.517, 11.571, 7.237], ["Cu", 3.62, 3.855, 7.552], ["Cu", -0.308, 9.063, 7.646], ["Cu", 4.096, 10.364, 7.776], ["Cu", -0.675, 2.476, 7.814], ["Cu", 2.723, 1.615, 7.907], ["Cu", 3.167, 8.071, 8.049], ["Cu", 2.197, 5.782, 8.37], ["Cu", 6.033, 0.145, 8.384], ["Cu", 1.234, 3.505, 8.679], ["Cu", -0.248, 6.883, 8.758], ["Cu", 1.558, 9.939, 8.761], ["Cu", 6.01, 4.7, 8.844], ["Cu", -1.083, 10.722, 9.155], ["Cu", 4.925, 2.489, 9.172], ["Cu", -2.19, 8.413, 9.243], ["Cu", 3.859, 0.333, 9.5], ["Cu", 4.214, 6.228, 9.629], ["Cu", -3.059, 11.836, 9.927], ["Cu", 3.105, 3.981, 9.942], ["Cu", 1.706, 1.643, 10.049], ["Cu", 3.429, 9.622, 10.14], ["Cu", 2.008, 7.495, 10.153], ["Cu", 0.758, 5.232, 10.339], ["Cu", -0.451, 2.979, 10.427], ["Cu", -0.057, 8.742, 10.6], ["Cu", 5.918, 0.841, 10.75], ["Cu", -1.3, 6.522, 10.926], ["Cu", 1.296, 10.823, 10.928], ["Cu", 5.122, 4.299, 11.143], ["Cu", 3.797, 2.065, 11.343], ["Cu", -2.088, 9.906, 11.416], ["Cu", -0.879, 12.017, 11.446], ["Cu", 4.202, 7.759, 11.561], ["Cu", 2.904, 5.618, 11.718], ["Cu", 1.646, 3.373, 11.86], ["Cu", 0.413, 1.156, 12.05], ["Cu", 3.415, 11.148, 12.14], ["Cu", 2.093, 8.942, 12.215], ["Cu", 0.797, 6.843, 12.287], ["Cu", -0.422, 4.639, 12.467], ["Cu", 5.91, 2.447, 12.64], ["Cu", 4.629, 0.226, 12.808], ["Cu", -0.015, 10.175, 12.879], ["Cu", -1.271, 8.058, 12.916], ["Cu", 5.038, 5.897, 13.067], ["Cu", 3.769, 3.715, 13.207], ["Cu", 2.513, 1.493, 13.383], ["Cu", -2.108, 11.451, 13.51], ["Cu", 4.222, 9.278, 13.575], ["Cu", 2.935, 7.126, 13.71], ["Cu", 1.667, 4.97, 13.823], ["Cu", 0.413, 2.774, 13.977], ["Cu", 6.74, 0.55, 14.119], ["Cu", 2.113, 10.519, 14.213], ["Cu", 0.834, 8.345, 14.337], ["Cu", -0.439, 6.208, 14.435], ["Cu", 5.879, 4.037, 14.578], ["Cu", 4.624, 1.838, 14.721], ["Cu", -0.007, 11.783, 14.847], ["Cu", -1.267, 9.583, 14.968], ["Cu", 5.053, 7.436, 15.069], ["Cu", 3.775, 5.274, 15.198], ["Cu", 2.513, 3.103, 15.317], ["Cu", 1.254, 0.881, 15.451]], "upper_crystal": {"fills_the_heights_above_A": 15.513, "vectors_A": [[7.5851, 0.0, 0.0], [-3.3712, 12.1841, 0.0], [-1.2642, -2.1861, 0.1237]], "atoms_A": [["Cu", 1.254, 0.881, 15.451]]}}, "run_times": ["r²SCAN relaxation of the bulk, in our DFT code (1 atoms): 6 s on 16 vCPUs (AMD EPYC).", "search for the boundary's low forms, on the learned potentials NEP89, PET-MAD-XS and PET-MAD, 3 runs: 2,102 to 2,195 s each on 32 vCPUs (AMD EPYC).", "r²SCAN relaxation of a form of the boundary, in our DFT code, 5 runs (236 to 247 atoms): 54 to 71 s each on one H100.", "r²SCAN single points of the grains' perfect crystals, in our DFT code (1 atoms): 20 s on 16 vCPUs (AMD EPYC).", "r²SCAN single point of the bicrystal, in our DFT code (247 atoms): 142 s on one H100.", "r²SCAN single points of the grains' perfect crystals, in our DFT code (1 atoms): 17 s on one H100.", "PBEsol relaxation of the bulk, in our DFT code (1 atoms): 6 s on 16 vCPUs (AMD EPYC).", "PBEsol single point of the bicrystal, in our DFT code (247 atoms): 128 s on one H100.", "PBEsol single points of the grains' perfect crystals, in our DFT code (1 atoms): 16 s on one H100.", "RPBE relaxation of the bulk, in our DFT code (1 atoms): 6 s on 16 vCPUs (AMD EPYC).", "RPBE single point of the bicrystal, in our DFT code (247 atoms): 117 s on one H100.", "RPBE single points of the grains' perfect crystals, in our DFT code (1 atoms): 14 s on one H100.", "r²SCAN transmission in our DFT code (366 atoms): 220 s on one H100.", "PBEsol transmission in our DFT code (366 atoms): 180 s on one H100.", "LAK transmission in our DFT code (366 atoms): 256 s on one H100."]}